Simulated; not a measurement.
{"formula": "Na3LiTi2F12", "space_group": "P-42_1c", "property": "effective masses", "method": {"name": "r²SCAN without spin–orbit coupling or phonons, as the bare bands' conductivity masses, averaged over each edge's carriers at 300 K", "program": "The DFT code and BoltzTraP2 26.3.1"}, "notes": ["A carrier's mass is the harmonic mean over directions.", "The distance to the next band is the least at one k-point, among the states within 0.1 eV of the edge.", "A density-of-states mass gives the effective density of states at 300 K, and can lie under the conductivity mass where a band isn't parabolic.", "Values are capped at 50 mₑ. A heavier mass is only rough, and the interpolation's noise can make it far too light.", "Coordinates of k are in the reciprocal axes of the conventional cell.", "The remaining notes are on the crystal's structure and ground state.", "The gap of a halide in r²SCAN is typically 25 to 35% too narrow, by our tests."], "caution": "Some of these results are doubtful; see the notes after them.", "structure": {"cell": {"a": 5.102, "c": 17.914}, "sites": [["Na", "2a", 0, 0, 0], ["Na", "4d", 0, 0.5, 0.1898], ["Li", "2b", 0, 0, 0.5], ["Ti", "4d", 0, 0.5, 0.375], ["F", "8e", 0.1489, 0.2956, 0.3004], ["F", "8e", 0.1538, 0.2816, 0.4493], ["F", "8e", 0.2106, 0.7956, 0.8847]], "relaxed_in": "r²SCAN", "starting_structure": "a calculated one from the Materials Project"}, "values": {"electron_mass_mₑ": "over 50", "electron_masses_by_direction_mₑ": {"in the ab plane": "over 50", "along c": 49}, "electron_density_of_states_mass_mₑ": 22, "effective_density_of_conduction_states_at_300_K_per_cm3": 2.6e+21, "conduction_bottom_at": "Γ", "distance_to_the_next_conduction_band_eV": 0.0, "hole_mass_mₑ": 45, "hole_masses_by_direction_mₑ": {"in the ab plane": 32, "along c": "over 50"}, "hole_density_of_states_mass_mₑ": 32, "effective_density_of_valence_states_at_300_K_per_cm3": 4.5e+21, "valence_top_at": "near k = (0.26, 0, 0.5)", "distance_to_the_next_valence_band_eV": 0.0}, "ground_state": {"method": "r²SCAN", "program": "dft", "energy_above_hull_meV_per_atom": 0, "magnetic_order": "none"}, "notes_on_the_results": {"notes": ["Electrons, whose edge lies at Γ: 83 mₑ in the ab plane and 48.8 along c, with a harmonic mean of 67. Their density-of-states mass, with all bands and valleys, is 22.1 mₑ. At the edge's own wavevector, the next band lies 0.05 eV higher. Among the states within 0.1 eV of the edge, that vertical distance falls to zero.", "Holes, whose edge lies at a point near k = (0.26, 0, 0.5): 31.9 mₑ in the ab plane and 290 along c, with a harmonic mean of 45.4. Their density-of-states mass, with all bands and valleys, is 31.7 mₑ. At the edge's own wavevector, the next band lies 0.04 eV lower. Among the states within 0.1 eV of the edge, that vertical distance falls to zero."], "on_the_method": {"known_error": "We have no test on bands as narrow as its electrons' and holes', whose masses depend strongly on the functional, and whose real carriers often hop as small polarons."}}, "run_times": {"this_property": ["r²SCAN single point with band energies, 4 runs (36 atoms, 32 k-points): from 19 s (bands at 24 k-points) to 4.0 min (bands at 320 k-points) on 16 vCPUs, summing to 8.5 min.", "r²SCAN single point with band energies (36 atoms, 32 k-points, bands at 1 k-point): 44 s on 4 vCPUs (Intel Xeon).", "BoltzTraP2, band interpolation and Boltzmann transport (36 atoms, 34 bands, 80 irreducible k-points): 6 s on 4 vCPUs (AMD EPYC).", "Together these used 2.3 vCPU-hours."]}}